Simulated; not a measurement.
{"material": "amorphous Nb₀.₉Ti₀.₁O₂.₄₅ on GaAs", "family": "amorphous insulators on silicon, germanium and other cubic channels", "design": {"channel": "GaAs", "host": "Nb", "guest": "Ti", "share": 0.1, "nitrogen": 0}, "what": "one periodic stack of amorphous Nb₀.₉Ti₀.₁O₂.₄₅ and GaAs(001), with two interfaces", "formula": "Ga48Nb34Ti4As40O105", "method": "A stack is periodic, with two abrupt interfaces on GaAs(001), and has no native oxide, interlayer, hydrogen or fixed charge. Both of the channel's faces end in Ga. The insulator has just enough extra anions to take the electrons of the faces' cut bonds. The insulator was melted and quenched between the faces by the learned potential PET-MAD, with every mass set to 25 u, under restraints that keep the channel whole, its back bonds free of anions, the anions apart and the film unpolarised. Then r²SCAN relaxed it for up to about eight steps at one k-point, with the channel's inner planes held, and lined up the two sides by the potentials at their atoms. The insulator's edges are medians over 6 cells of the glass alone, which PET-MAD quenched and r²SCAN relaxed. They are from PBE0 with 1/ε∞ of exact exchange, in one snapshot of PET-MAD's zero-point and 300 K vibrations. The channel's edges are HSE06's at r²SCAN's lattice, with the valence edge raised as spin–orbit coupling raises r²SCAN's. The code is our DFT code, but for the channel's lattice and spin–orbit shift and the glass's ε∞, which are VASP's.", "check_against_measurements": {"summary": "This method failed its check, against internal photoemission from one group on 12 channels and photoemission from seven groups on silicon. Between channels, a change in the insulator's conduction edge over the channel's valence edge was 0.68 eV off (root mean square), where 0.5 was allowed and predicting no change gives 0.70. A change of insulator was 0.69 eV off for electrons, against 0.64, and 0.87 for holes, against 0.92. Without silica, both were about twice as far off as predicting no change. Against internal photoemission, the conduction edges of insulators other than silica lay 0.5 eV too low on silicon, on average, and 0.5 eV too high on germanium. Barriers for holes were 0.7 eV too high on average, and Al₂O₃'s and HfO₂'s on silicon 0.9 to 2.3 eV too high. Nine of the alloy channels weren't compared, SiGe among them. The channel's gap, which the barrier for electrons subtracts, is unchecked, as are the density, the permittivity and the bonds.", "properties": {}}, "caveats": ["The potential feels no long-range field, and it sets where the ions near the interface end up, and so the interface's dipole. Melting eight pairs again in r²SCAN moved their mean barriers by up to 0.7 eV, and the standard errors leave that out.", "A stack has a gap if r²SCAN gives it over 0.3 eV at its one k-point. The others are averaged in, and the mean is unsound if they are the majority.", "By our own rule, a cell is partly crystallised if its cations' strongest Bragg peak is over half a perfect crystal's. Glassy ones have 0.15 to 0.4 of it, and some lie between.", "The hybrid's gaps of these glasses can miss those of real films by about 2 eV either way. Silica's is 9.9 eV against a measured 8.9 (Afanas'ev and Stesmans, 2000)."], "this_stack": {"electron_barrier_ev": 0.695, "hole_barrier_ev": 3.478, "r2scan_gap_at_one_k_point_ev": 1.088}, "mean_of_all_stacks": {"electron_barrier_ev": 0.501, "hole_barrier_ev": 3.669, "percent_with_a_gap": 100.0}, "partly_crystallised": false, "strongest_bragg_peak_of_the_cations": 0.208, "mean_atom_of_the_channel_faces": {"bonds_to_insulator_anions": 1.812, "bonds_to_insulator_cations": 0.0, "bonds_along_the_face": 0.0, "share_with_under_four_bonds": 0.188}, "largest_force_left_ev_angstrom": 0.129, "quench_ps": 13.8, "structure_from_learned_potential": {"lattice_angstrom": [[11.336, 0.0, 0.0], [0.0, 11.336, 0.0], [0.0, 0.0, 41.247]], "sites_fractional": [["Ga", 0.0354, 0.0078, 0.3459], ["Ga", 0.2094, 0.2152, 0.3356], ["Ga", 0.9686, 0.4908, 0.3429], ["Ga", 0.2755, 0.7807, 0.3494], ["Ga", 0.4731, 0.9647, 0.3342], ["Ga", 0.7892, 0.2863, 0.3348], ["Ga", 0.5205, 0.5256, 0.3507], ["Ga", 0.7418, 0.7167, 0.3476], ["As", 0.1202, 0.3829, 0.3103], ["As", 0.3778, 0.1295, 0.3083], ["As", 0.1355, 0.8734, 0.3089], ["As", 0.3735, 0.6247, 0.315], ["As", 0.6199, 0.382, 0.3113], ["As", 0.8838, 0.1168, 0.3114], ["As", 0.6405, 0.8704, 0.3112], ["As", 0.8687, 0.6261, 0.3066], ["Ga", 0.0003, 0.2496, 0.2753], ["Ga", 0.2502, 0.999, 0.2737], ["Ga", 0.0026, 0.7527, 0.2753], ["Ga", 0.2538, 0.5046, 0.2768], ["Ga", 0.5049, 0.2558, 0.2748], ["Ga", 0.7525, 0.0021, 0.2756], ["Ga", 0.5008, 0.7465, 0.2775], ["Ga", 0.7454, 0.4994, 0.2741], ["As", 0.125, 0.125, 0.2405], ["As", 0.375, 0.375, 0.2405], ["As", 0.125, 0.625, 0.2405], ["As", 0.375, 0.875, 0.2405], ["As", 0.625, 0.125, 0.2405], ["As", 0.875, 0.375, 0.2405], ["As", 0.625, 0.625, 0.2405], ["As", 0.875, 0.875, 0.2405], ["Ga", 0.0, 0.0, 0.2061], ["Ga", 0.25, 0.25, 0.2061], ["Ga", 0.0, 0.5, 0.2061], ["Ga", 0.25, 0.75, 0.2061], ["Ga", 0.5, 0.0, 0.2061], ["Ga", 0.75, 0.25, 0.2061], ["Ga", 0.5, 0.5, 0.2061], ["Ga", 0.75, 0.75, 0.2061], ["As", 0.125, 0.375, 0.1718], ["As", 0.375, 0.125, 0.1718], ["As", 0.125, 0.875, 0.1718], ["As", 0.375, 0.625, 0.1718], ["As", 0.625, 0.375, 0.1718], ["As", 0.875, 0.125, 0.1718], ["As", 0.625, 0.875, 0.1718], ["As", 0.875, 0.625, 0.1718], ["Ga", 0.0, 0.25, 0.1374], ["Ga", 0.25, 0.0, 0.1374], ["Ga", 0.0, 0.75, 0.1374], ["Ga", 0.25, 0.5, 0.1374], ["Ga", 0.5, 0.25, 0.1374], ["Ga", 0.75, 0.0, 0.1374], ["Ga", 0.5, 0.75, 0.1374], ["Ga", 0.75, 0.5, 0.1374], ["As", 0.125, 0.125, 0.1031], ["As", 0.375, 0.375, 0.1031], ["As", 0.125, 0.625, 0.1031], ["As", 0.375, 0.875, 0.1031], ["As", 0.625, 0.125, 0.1031], ["As", 0.875, 0.375, 0.1031], ["As", 0.625, 0.625, 0.1031], ["As", 0.875, 0.875, 0.1031], ["Ga", 0.9903, 0.0074, 0.0692], ["Ga", 0.2502, 0.2537, 0.0676], ["Ga", 0.0021, 0.4955, 0.0652], ["Ga", 0.2483, 0.7506, 0.0709], ["Ga", 0.4946, 0.0002, 0.0689], ["Ga", 0.7479, 0.2536, 0.0701], ["Ga", 0.4974, 0.4972, 0.0692], ["Ga", 0.7541, 0.7488, 0.0686], ["As", 0.1388, 0.3756, 0.0289], ["As", 0.3673, 0.1211, 0.0336], ["As", 0.1177, 0.8726, 0.0399], ["As", 0.3643, 0.6207, 0.0378], ["As", 0.6181, 0.3661, 0.0354], ["As", 0.8719, 0.1407, 0.0353], ["As", 0.628, 0.8799, 0.037], ["As", 0.8707, 0.6234, 0.0314], ["Ga", 0.0252, 0.2282, 0.9978], ["Ga", 0.2126, 0.0106, 0.0044], ["Ga", 0.0234, 0.739, 0.0026], ["Ga", 0.2516, 0.5261, 0.993], ["Ga", 0.5155, 0.2214, 0.0006], ["Ga", 0.7362, 0.0213, 0.0027], ["Ga", 0.5162, 0.7281, 0.0114], ["Ga", 0.7219, 0.5059, 0.0014], ["O", 0.4619, 0.1765, 0.8367], ["Ti", 0.1305, 0.7602, 0.85], ["O", 0.1079, 0.51, 0.9313], ["O", 0.4495, 0.698, 0.9123], ["Nb", 0.4484, 0.0378, 0.8108], ["O", 0.6321, 0.3147, 0.4364], ["O", 0.6965, 0.7483, 0.4479], ["O", 0.9095, 0.6302, 0.9281], ["O", 0.7003, 0.8126, 0.5128], ["Nb", 0.4305, 0.7869, 0.8667], ["O", 0.2287, 0.4492, 0.8266], ["O", 0.5802, 0.1604, 0.7862], ["O", 0.6721, 0.6435, 0.936], ["O", 0.5415, 0.4564, 0.9247], ["O", 0.4752, 0.9915, 0.9432], ["O", 0.8659, 0.4795, 0.7444], ["Ti", 0.8268, 0.2932, 0.9437], ["Nb", 0.5949, 0.2703, 0.823], ["O", 0.1644, 0.979, 0.6482], ["O", 0.1286, 0.1245, 0.3621], ["O", 0.7543, 0.5264, 0.4158], ["O", 0.0525, 0.3258, 0.7276], ["O", 0.4987, 0.4557, 0.3904], ["Nb", 0.0164, 0.0337, 0.8842], ["Nb", 0.6905, 0.6784, 0.8368], ["O", 0.2842, 0.6921, 0.8521], ["Nb", 0.7144, 0.472, 0.761], ["O", 0.2437, 0.7343, 0.9369], ["O", 0.596, 0.8162, 0.8726], ["O", 0.5915, 0.7962, 0.7012], ["O", 0.4618, 0.2542, 0.9599], ["O", 0.0235, 0.2042, 0.8932], ["O", 0.3847, 0.8883, 0.3618], ["Ti", 0.8032, 0.8242, 0.6259], ["O", 0.8323, 0.7256, 0.6619], ["O", 0.4613, 0.2241, 0.9018], ["O", 0.3612, 0.4499, 0.8828], ["O", 0.0973, 0.8429, 0.8104], ["O", 0.4226, 0.0074, 0.7674], ["O", 0.0488, 0.1115, 0.7698], ["O", 0.6682, 0.9178, 0.6314], ["Nb", 0.0295, 0.9897, 0.6666], ["Nb", 0.4974, 0.2829, 0.717], ["O", 0.2757, 0.0589, 0.8172], ["Nb", 0.683, 0.6508, 0.486], ["O", 0.4855, 0.3127, 0.6769], ["O", 0.4226, 0.8869, 0.8308], ["O", 0.7712, 0.4362, 0.9629], ["O", 0.0267, 0.602, 0.3698], ["Nb", 0.6059, 0.458, 0.426], ["O", 0.8294, 0.7361, 0.3851], ["O", 0.4437, 0.7504, 0.7464], ["Nb", 0.0421, 0.4858, 0.7405], ["Nb", 0.3934, 0.3641, 0.9198], ["O", 0.8096, 0.1417, 0.794], ["O", 0.2052, 0.9537, 0.764], ["O", 0.7841, 0.7386, 0.7363], ["Nb", 0.0771, 0.3475, 0.9165], ["O", 0.0895, 0.0181, 0.9248], ["O", 0.8732, 0.3871, 0.9099], ["O", 0.509, 0.6341, 0.8474], ["O", 0.6241, 0.1135, 0.9821], ["Nb", 0.9491, 0.9825, 0.9524], ["O", 0.4573, 0.7574, 0.9704], ["O", 0.3616, 0.4995, 0.9595], ["O", 0.7898, 0.8084, 0.8447], ["O", 0.3524, 0.9204, 0.7029], ["O", 0.8742, 0.3786, 0.3602], ["Nb", 0.6127, 0.7672, 0.7535], ["Nb", 0.5479, 0.8157, 0.6178], ["O", 0.7202, 0.2433, 0.8507], ["O", 0.8735, 0.1301, 0.9552], ["O", 0.6572, 0.6099, 0.536], ["O", 0.0281, 0.1078, 0.8328], ["Nb", 0.8773, 0.1935, 0.8304], ["O", 0.0764, 0.7327, 0.8916], ["O", 0.9976, 0.311, 0.9589], ["Nb", 0.3686, 0.5695, 0.7452], ["O", 0.7453, 0.5808, 0.8737], ["O", 0.9744, 0.7156, 0.432], ["O", 0.6765, 0.938, 0.7549], ["O", 0.6143, 0.6446, 0.3624], ["O", 0.9434, 0.3443, 0.8261], ["O", 0.1441, 0.0663, 0.7127], ["O", 0.3573, 0.1844, 0.7279], ["Nb", 0.6788, 0.7563, 0.5531], ["O", 0.8218, 0.5939, 0.4766], ["O", 0.0045, 0.6198, 0.7118], ["O", 0.2721, 0.9303, 0.9704], ["Nb", 0.7064, 0.9516, 0.864], ["Ti", 0.814, 0.6717, 0.4261], ["Nb", 0.3674, 0.8587, 0.9412], ["Nb", 0.513, 0.6031, 0.9446], ["O", 0.0773, 0.0781, 0.9876], ["O", 0.6143, 0.7681, 0.7974], ["O", 0.5373, 0.8264, 0.5715], ["O", 0.808, 0.7885, 0.5818], ["O", 0.0778, 0.4243, 0.8753], ["O", 0.9784, 0.1396, 0.6802], ["O", 0.4942, 0.4063, 0.8288], ["O", 0.377, 0.5806, 0.7919], ["O", 0.6392, 0.0335, 0.8994], ["Nb", 0.7883, 0.5438, 0.9167], ["O", 0.2068, 0.5444, 0.7401], ["O", 0.84, 0.9198, 0.9836], ["O", 0.5718, 0.5458, 0.4669], ["O", 0.849, 0.054, 0.8613], ["O", 0.8462, 0.1301, 0.7329], ["O", 0.6461, 0.3678, 0.7321], ["Nb", 0.3815, 0.5221, 0.8354], ["O", 0.0419, 0.6284, 0.837], ["O", 0.0198, 0.8079, 0.9614], ["O", 0.5871, 0.5942, 0.9918], ["O", 0.6418, 0.6929, 0.6191], ["O", 0.2317, 0.306, 0.927], ["Nb", 0.0291, 0.7491, 0.3904], ["Nb", 0.1298, 0.003, 0.8034], ["Nb", 0.0108, 0.1625, 0.7276], ["O", 0.4219, 0.7949, 0.6472], ["O", 0.8929, 0.9443, 0.9105], ["Nb", 0.0933, 0.6768, 0.9338], ["O", 0.6046, 0.5941, 0.7509], ["O", 0.1258, 0.6256, 0.9857], ["O", 0.6922, 0.3641, 0.7949], ["O", 0.9825, 0.8756, 0.7016], ["Nb", 0.4366, 0.7776, 0.6939], ["O", 0.3834, 0.6234, 0.6994], ["O", 0.9186, 0.9261, 0.6347], ["Nb", 0.6996, 0.0955, 0.7536], ["Nb", 0.0662, 0.4685, 0.8319], ["O", 0.7469, 0.5836, 0.8053], ["O", 0.6897, 0.2366, 0.9295], ["Nb", 0.8942, 0.7376, 0.7037], ["O", 0.9898, 0.9033, 0.3765], ["Nb", 0.5565, 0.1327, 0.931], ["O", 0.1928, 0.7599, 0.387], ["O", 0.3516, 0.8903, 0.8948], ["O", 0.6196, 0.0023, 0.8305], ["Nb", 0.2976, 0.0306, 0.7324], ["O", 0.6002, 0.1408, 0.7206], ["O", 0.4201, 0.419, 0.7409], ["O", 0.119, 0.931, 0.8631], ["O", 0.0463, 0.4865, 0.7837]]}, "structure_after_r2scan": {"lattice_angstrom": [[11.336, 0.0, 0.0], [0.0, 11.336, 0.0], [0.0, 0.0, 41.247]], "sites_fractional": [["Ga", 0.0338, 0.0061, 0.3445], ["Ga", 0.2119, 0.2146, 0.3352], ["Ga", 0.9728, 0.489, 0.341], ["Ga", 0.2748, 0.7809, 0.3479], ["Ga", 0.4773, 0.9656, 0.3337], ["Ga", 0.7891, 0.2851, 0.334], ["Ga", 0.5203, 0.5269, 0.3498], ["Ga", 0.7439, 0.7161, 0.3465], ["As", 0.1239, 0.381, 0.3094], ["As", 0.3795, 0.129, 0.3079], ["As", 0.1355, 0.8729, 0.3078], ["As", 0.3729, 0.6243, 0.3143], ["As", 0.62, 0.3817, 0.3111], ["As", 0.8822, 0.1158, 0.3107], ["As", 0.6427, 0.8707, 0.3107], ["As", 0.8699, 0.6245, 0.3057], ["Ga", 0.0002, 0.249, 0.2752], ["Ga", 0.251, 0.9995, 0.2736], ["Ga", 0.0024, 0.7523, 0.2749], ["Ga", 0.2548, 0.5048, 0.2761], ["Ga", 0.505, 0.2558, 0.2746], ["Ga", 0.7519, 0.0019, 0.2749], ["Ga", 0.5006, 0.7466, 0.2776], ["Ga", 0.7454, 0.4987, 0.2739], ["As", 0.125, 0.125, 0.2405], ["As", 0.375, 0.375, 0.2405], ["As", 0.125, 0.625, 0.2405], ["As", 0.375, 0.875, 0.2405], ["As", 0.625, 0.125, 0.2405], ["As", 0.875, 0.375, 0.2405], ["As", 0.625, 0.625, 0.2405], ["As", 0.875, 0.875, 0.2405], ["Ga", 0.0, 0.0, 0.2061], ["Ga", 0.25, 0.25, 0.2061], ["Ga", 0.0, 0.5, 0.2061], ["Ga", 0.25, 0.75, 0.2061], ["Ga", 0.5, 0.0, 0.2061], ["Ga", 0.75, 0.25, 0.2061], ["Ga", 0.5, 0.5, 0.2061], ["Ga", 0.75, 0.75, 0.2061], ["As", 0.125, 0.375, 0.1718], ["As", 0.375, 0.125, 0.1718], ["As", 0.125, 0.875, 0.1718], ["As", 0.375, 0.625, 0.1718], ["As", 0.625, 0.375, 0.1718], ["As", 0.875, 0.125, 0.1718], ["As", 0.625, 0.875, 0.1718], ["As", 0.875, 0.625, 0.1718], ["Ga", 0.0, 0.25, 0.1374], ["Ga", 0.25, 0.0, 0.1374], ["Ga", 0.0, 0.75, 0.1374], ["Ga", 0.25, 0.5, 0.1374], ["Ga", 0.5, 0.25, 0.1374], ["Ga", 0.75, 0.0, 0.1374], ["Ga", 0.5, 0.75, 0.1374], ["Ga", 0.75, 0.5, 0.1374], ["As", 0.125, 0.125, 0.1031], ["As", 0.375, 0.375, 0.1031], ["As", 0.125, 0.625, 0.1031], ["As", 0.375, 0.875, 0.1031], ["As", 0.625, 0.125, 0.1031], ["As", 0.875, 0.375, 0.1031], ["As", 0.625, 0.625, 0.1031], ["As", 0.875, 0.875, 0.1031], ["Ga", 0.9923, 0.0057, 0.069], ["Ga", 0.2509, 0.2537, 0.0675], ["Ga", 0.0033, 0.4956, 0.0656], ["Ga", 0.2487, 0.7506, 0.0707], ["Ga", 0.4953, 0.0007, 0.0689], ["Ga", 0.7494, 0.2523, 0.0696], ["Ga", 0.4983, 0.4964, 0.069], ["Ga", 0.7548, 0.7489, 0.0686], ["As", 0.1405, 0.3771, 0.0283], ["As", 0.3686, 0.1214, 0.0328], ["As", 0.1202, 0.8728, 0.0382], ["As", 0.366, 0.621, 0.0369], ["As", 0.6201, 0.3666, 0.0343], ["As", 0.8739, 0.1387, 0.034], ["As", 0.6304, 0.882, 0.0363], ["As", 0.8734, 0.6242, 0.0309], ["Ga", 0.0276, 0.2284, 0.997], ["Ga", 0.2148, 0.0113, 0.0028], ["Ga", 0.026, 0.7371, 0.0015], ["Ga", 0.2553, 0.5278, 0.9918], ["Ga", 0.5174, 0.2221, 0.9999], ["Ga", 0.7375, 0.0206, 0.0012], ["Ga", 0.5182, 0.7305, 0.0113], ["Ga", 0.7265, 0.5067, 0.0008], ["O", 0.4881, 0.1754, 0.836], ["Ti", 0.1519, 0.7621, 0.8489], ["O", 0.1132, 0.5172, 0.9274], ["O", 0.4629, 0.7029, 0.9115], ["Nb", 0.4773, 0.0357, 0.8106], ["O", 0.6242, 0.3167, 0.4355], ["O", 0.7034, 0.7498, 0.4477], ["O", 0.919, 0.6411, 0.9248], ["O", 0.7215, 0.8147, 0.5127], ["Nb", 0.4482, 0.7867, 0.8669], ["O", 0.2495, 0.4513, 0.8236], ["O", 0.6046, 0.1585, 0.7857], ["O", 0.6799, 0.6454, 0.9348], ["O", 0.5502, 0.4593, 0.9245], ["O", 0.4901, 0.9917, 0.9387], ["O", 0.8885, 0.4779, 0.7427], ["Ti", 0.8369, 0.2997, 0.9424], ["Nb", 0.62, 0.2712, 0.8225], ["O", 0.1909, 0.9997, 0.648], ["O", 0.1267, 0.1231, 0.36], ["O", 0.7519, 0.5251, 0.4142], ["O", 0.0793, 0.3269, 0.7311], ["O", 0.4984, 0.4604, 0.3898], ["Nb", 0.031, 0.0407, 0.8827], ["Nb", 0.7092, 0.6788, 0.836], ["O", 0.3053, 0.692, 0.8513], ["Nb", 0.7384, 0.4732, 0.7598], ["O", 0.254, 0.7386, 0.9363], ["O", 0.6152, 0.8181, 0.872], ["O", 0.6114, 0.7979, 0.6996], ["O", 0.4683, 0.2588, 0.9585], ["O", 0.0276, 0.2054, 0.8928], ["O", 0.3844, 0.8879, 0.3595], ["Ti", 0.8398, 0.8352, 0.6245], ["O", 0.8606, 0.7288, 0.6592], ["O", 0.472, 0.2268, 0.9009], ["O", 0.3768, 0.4522, 0.8812], ["O", 0.1299, 0.8353, 0.8085], ["O", 0.449, 0.0021, 0.7672], ["O", 0.0738, 0.1086, 0.7711], ["O", 0.6981, 0.9114, 0.6314], ["Nb", 0.0573, 0.0019, 0.6673], ["Nb", 0.519, 0.2809, 0.7173], ["O", 0.3023, 0.0615, 0.8163], ["Nb", 0.6882, 0.6525, 0.4858], ["O", 0.5045, 0.3117, 0.6773], ["O", 0.4468, 0.8873, 0.8305], ["O", 0.7806, 0.4426, 0.9615], ["O", 0.0309, 0.6031, 0.3671], ["Nb", 0.6029, 0.4616, 0.4259], ["O", 0.8306, 0.7313, 0.3842], ["O", 0.4665, 0.7509, 0.7456], ["Nb", 0.067, 0.4915, 0.7402], ["Nb", 0.4056, 0.3654, 0.9202], ["O", 0.8341, 0.1467, 0.7925], ["O", 0.2291, 0.9543, 0.7653], ["O", 0.8073, 0.7405, 0.7331], ["Nb", 0.0871, 0.356, 0.916], ["O", 0.101, 0.0087, 0.922], ["O", 0.8869, 0.394, 0.909], ["O", 0.5283, 0.6352, 0.8462], ["O", 0.6279, 0.1174, 0.9797], ["Nb", 0.954, 0.988, 0.9509], ["O", 0.4646, 0.7622, 0.9696], ["O", 0.368, 0.5029, 0.9579], ["O", 0.8108, 0.8047, 0.8447], ["O", 0.366, 0.9123, 0.7032], ["O", 0.8789, 0.3764, 0.358], ["Nb", 0.6345, 0.7686, 0.7521], ["Nb", 0.5741, 0.8145, 0.6166], ["O", 0.7472, 0.248, 0.8496], ["O", 0.8816, 0.1365, 0.9533], ["O", 0.6724, 0.615, 0.5359], ["O", 0.0566, 0.123, 0.8324], ["Nb", 0.9032, 0.1993, 0.8286], ["O", 0.0926, 0.7525, 0.891], ["O", 0.008, 0.3153, 0.9579], ["Nb", 0.3952, 0.5688, 0.7458], ["O", 0.7554, 0.5781, 0.8727], ["O", 0.9764, 0.7094, 0.4309], ["O", 0.7009, 0.9382, 0.7537], ["O", 0.6109, 0.6502, 0.3595], ["O", 0.9662, 0.3506, 0.8212], ["O", 0.1655, 0.065, 0.7135], ["O", 0.3819, 0.1786, 0.728], ["Nb", 0.7034, 0.7598, 0.5532], ["O", 0.823, 0.588, 0.4758], ["O", 0.0281, 0.6189, 0.7097], ["O", 0.2852, 0.942, 0.9681], ["Nb", 0.7301, 0.951, 0.8653], ["Ti", 0.8161, 0.6681, 0.4255], ["Nb", 0.3767, 0.8629, 0.9398], ["Nb", 0.5212, 0.6062, 0.9449], ["O", 0.0811, 0.0797, 0.9845], ["O", 0.6365, 0.7686, 0.796], ["O", 0.5658, 0.8398, 0.5709], ["O", 0.8366, 0.7933, 0.5811], ["O", 0.0959, 0.4139, 0.8724], ["O", 0.0057, 0.1502, 0.6811], ["O", 0.5155, 0.405, 0.8283], ["O", 0.4021, 0.5793, 0.7915], ["O", 0.6607, 0.0414, 0.8983], ["Nb", 0.799, 0.5492, 0.916], ["O", 0.2333, 0.5416, 0.7393], ["O", 0.838, 0.9236, 0.9786], ["O", 0.5745, 0.5511, 0.4669], ["O", 0.8723, 0.0512, 0.8562], ["O", 0.8738, 0.1232, 0.7324], ["O", 0.6695, 0.3696, 0.731], ["Nb", 0.4034, 0.5197, 0.8365], ["O", 0.0628, 0.6287, 0.8387], ["O", 0.0265, 0.8122, 0.9604], ["O", 0.5923, 0.5978, 0.9906], ["O", 0.6554, 0.685, 0.6131], ["O", 0.2412, 0.3124, 0.926], ["Nb", 0.0296, 0.7466, 0.3892], ["Nb", 0.1554, 0.0027, 0.8067], ["Nb", 0.0379, 0.1633, 0.7295], ["O", 0.4477, 0.7905, 0.6461], ["O", 0.8995, 0.954, 0.908], ["Nb", 0.1012, 0.6875, 0.9325], ["O", 0.6287, 0.5958, 0.7491], ["O", 0.1278, 0.6255, 0.9828], ["O", 0.7126, 0.3635, 0.7934], ["O", 0.0084, 0.8764, 0.6997], ["Nb", 0.4567, 0.7746, 0.6926], ["O", 0.4103, 0.6198, 0.6991], ["O", 0.9493, 0.9415, 0.6338], ["Nb", 0.7258, 0.0954, 0.7531], ["Nb", 0.0889, 0.471, 0.8303], ["O", 0.7655, 0.584, 0.8041], ["O", 0.6998, 0.245, 0.9273], ["Nb", 0.92, 0.7395, 0.7014], ["O", 0.9866, 0.8981, 0.374], ["Nb", 0.5696, 0.1365, 0.9301], ["O", 0.1927, 0.7604, 0.3856], ["O", 0.3595, 0.8899, 0.8927], ["O", 0.6456, 0.0, 0.8308], ["Nb", 0.3206, 0.0245, 0.7337], ["O", 0.6279, 0.1424, 0.72], ["O", 0.4455, 0.4177, 0.741], ["O", 0.1359, 0.9428, 0.8571], ["O", 0.0628, 0.514, 0.7826]]}, "definitions": "The barrier for holes is the channel's valence edge less the insulator's, and that for electrons is the insulator's conduction edge less the channel's. By our own rule, the glass's valence edge passes over one filled level for every 20 anions, which in oxides usually puts it 0.2 to 0.7 eV under the highest, and with nitrogen can put it further. Its conduction edge passes over up to as many empty levels that are spread over fewer than ten atoms.", "run_times": ["r²SCAN and HSE06 on the channel's crystal in our DFT code (8 atoms): 46 s on 16 vCPUs (Intel Xeon).", "melt, quench and vibrations of the glass with PET-MAD, 6 runs (100 atoms): 1,045 to 1,788 s each on 4 vCPUs (Intel Xeon).", "r²SCAN relaxation of the glass in our DFT code, 6 runs (100 atoms): 202 to 709 s each on 16 vCPUs (AMD EPYC, Intel Xeon).", "levels of the glass in our DFT code, once with HSE06 and twice with dielectric-dependent PBE0, 6 runs (100 atoms): 362 to 829 s each on 16 vCPUs (AMD EPYC, Intel Xeon).", "melt and quench of the insulator on the channel with PET-MAD, 10 runs (231 atoms): 1,111 to 4,476 s each on 16 vCPUs (AMD EPYC).", "r²SCAN relaxation of the stack in our DFT code, 10 runs (231 atoms): 419 to 980 s each on 16 vCPUs (AMD EPYC, Intel Xeon)."]}